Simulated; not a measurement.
{"formula": "LaAg4Ga", "space_group": "F-43m", "property": "relaxed structure and formation energy", "method": {"name": "r²SCAN", "program": "dft", "known_error": "On alloys and other crystals with few anions or none in our tests, it missed measured formation enthalpies by 0.05 eV per atom and volumes by 1.5% on average. Its competing phases and elements may have used any of our builds. Put on one zero, their energies agreed within 0.13 meV per atom in nine of ten, but about one magnetic run in fifty ended in another state."}, "notes": ["A learned potential took the relaxation's first steps, and DFT finished it. No distortion of lower symmetry was looked for, except any that an order of spins or orbitals brings, so the crystal may be unstable against one.", "The hull is built from a list of measured and predicted phases of these elements, in the same method. Most of those were relaxed by a learned potential and then loosely by DFT, which in a few left the potential's cell as it was.", "In our tests the cohesive energies of 22 transition metals missed by 0.4 eV per atom on average, and a compound carries its elements' errors in proportion.", "The formation energy is relative to double hcp La, fcc Ag and α-Ga.", "Our list of phases has no other structure of this formula, so none was compared.", "In an intermetallic compound, boride, carbide or silicide of a transition metal, the gap in r²SCAN can be too wide as well as too narrow."], "caution": "Some of these results are doubtful; see the notes after them.", "structure": {"cell": {"a": 7.897}, "sites": [["La", "4a", 0, 0, 0], ["Ag", "16e", 0.6244, 0.6244, 0.6244], ["Ga", "4c", 0.25, 0.25, 0.25]], "relaxed_in": "r²SCAN", "before_relaxation": {"source": "a calculated one from the Alexandria database", "space_group": "F-43m", "cell": {"a": 7.97}, "sites": [["La", "4a", 0, 0, 0], ["Ag", "16e", 0.6245, 0.6245, 0.6245], ["Ga", "4c", 0.25, 0.25, 0.25]]}}, "values": {"formation_energy_eV_per_atom": -0.198, "energy_above_hull_meV_per_atom": 105, "cohesive_energy_eV_per_atom": 3.24, "band_gap_eV": 0.14, "gap_is_direct": false, "least_direct_gap_eV": 0.49, "density_g_per_cm3": 8.63, "volume_Å3_per_atom": 20.52, "magnetic_order": "none", "dimensions_of_bonding": 3, "is_polar": false, "nearest_neighbours_Å": {"Ag–Ag": 2.78, "Ag–Ga": 3.27, "La–Ag": 3.28}, "neighbours": {"La": "12 Ag at 3.28 Å and 4 Ga at 3.42 Å", "Ag": "6 Ag (3 at 2.78 and 3 at 2.80 Å), 3 Ga at 3.27 Å and 3 La at 3.28 Å [icosahedron]", "Ga": "12 Ag at 3.27 Å and 4 La at 3.42 Å"}, "lowest_mixture_of_other_formulas": [{"formula": "La14Ag51", "space_group": "P-6", "share_of_atoms": 0.387, "formation_energy_eV_per_atom": -0.253, "structure_is_from": "the Materials Project"}, {"formula": "Ag", "share_of_atoms": 0.363}, {"formula": "LaGa2", "space_group": "P6/mmm", "share_of_atoms": 0.25, "formation_energy_eV_per_atom": -0.819, "structure_is_from": "the Materials Project"}], "energy_above_that_mixture_meV_per_atom": 105}, "notes_on_the_results": {"notes": ["With a gap as narrow as this crystal's, r²SCAN can put the wrong valley lowest, as it does in Ge.", "No moments survive from a start with parallel spins.", "The band gap is indirect, from W to a point near k = (0.23, 0, 0). The least direct gap lies at a point near k = (0.22, 0.22, 0). Here k is in the reciprocal axes of the conventional cell."]}, "run_times": {"relaxation_and_ground_state": ["The learned potential PET-MAD, first guess at the structure, which DFT may not use (6 atoms): 14 s on 4 vCPUs (AMD EPYC).", "r²SCAN single point, 5 runs (6 atoms): from 5 s (5×5×5 k-mesh, light settings) to 10 s (8×8×8 k-mesh) on 4 vCPUs (AMD EPYC), summing to 34 s.", "r²SCAN relaxation (6 atoms, 6×6×6 k-mesh, 4 steps): 10 s on 4 vCPUs (AMD EPYC).", "r²SCAN single point with band energies, 3 runs (6 atoms, 6×6×6 k-mesh): from 9 s (bands at 41 k-points) to 11 s (bands at 47 k-points) on 4 vCPUs (AMD EPYC), summing to 30 s.", "Together these used 5.9 vCPU-minutes."]}}